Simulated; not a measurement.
{"title": "Diffusion of Rh through HfC, by C vacancies", "series": ["Guests in HfC, on the C site", "Rh in conducting carbides, on a non-metal's site"], "method": "Plane-wave PAW DFT in our DFT code, in a neutral periodic cell of the ideal crystal, of fixed size, at 0 K, with no zero-point energy or spin–orbit coupling. The learned potential PET-OMat-S 1.0 proposed starting structures, and gives none of the values. r²SCAN relaxed them with quicker settings: a 2×2×2 k-mesh, a smearing of 0.2 eV, coarser grids, larger cores for a host's late metals, and plane waves that fade out around 390 eV. r²SCAN's energies are single points at those structures, on a 5×5×5 mesh (interpolated from a coarser one) with that cutoff at 450 eV and a search for lower electronic and magnetic states, and are extrapolated from a smearing of 0.1 eV to none. PBEsol, RPBE and optB86b-vdW gave single points on the coarse mesh, with spin only where r²SCAN has moments and with those structures stretched to each one's own lattice, and take r²SCAN's correction for the mesh.", "search": "The potential found 8 forms and tried 39 paths between them. r²SCAN then made 9 relaxations, screened the saddles that could matter by single points, and made 2 climbing-image elastic bands, from bent starts. No saddle's vibrations were calculated. The search allows one vacancy, within 6.0 Å of the guest, and at most one host atom on a wrong site, so it leaves out clusters of vacancies. This is diffusion through the perfect lattice, while in a real film grain boundaries are often much faster.", "definitions": "The migration barrier is the highest saddle of the lowest path found on which the guest can travel without end, over the defect's lowest form. The pair has to travel as a whole, so the vacancy must also get round the guest, or leave it and come back. A binding energy is positive where the two attract. The activation energies are the highest saddle over the lone guest on its site, with and without the cost of making the vacancy, and hold at low temperature while few guests are paired. But where a vacancy costs less than the binding energy, most guests on these sites are paired in equilibrium, so the one with equilibrium vacancies counts from the pair, and equals the migration barrier. Clusters aren't allowed for. A guest that prefers another sort of site has to pay that difference too. A removed host atom goes to a reservoir at either of two limits. Each is where the host meets that pure element (hexagonal close-packed Hf; diamond) or, if that comes first, where the other element's vacancies cost nothing. Each method has its own limits, which are named as in r²SCAN. These are outer bounds, which ignore antisites, the host's other compounds and any that the guest would form. A relaxation volume is by how much the defect would swell a free crystal, and directions are on the conventional cell's three axes.", "known_errors": "Against measurements, the main method's activation energies with equilibrium vacancies, taken at a pure element's chemical potential or midway between the two and not at these records' narrower limits, were 51% off on average (2.25 eV, and at worst 101% too high, for Mo in MoSi₂) for 10 cases in TiC, ZrC, NbC, NiAl, MoSi₂, TiSi₂, CoSi₂ and TiN, and 9 were too high. That misses our mark for the values. The other functionals erred alike. The cell's size and the search's limits explain a part. The rest, which wasn't tested, is probably that real samples are off stoichiometry, and diffuse by clusters of defects or along boundaries. So diffusion in a real film may be many decades faster. The barrier wasn't checked apart from the other terms. In tests, a final mesh 1.6 times as dense moved 9 barriers by 0.01 eV on average (0.4% of their size, and 0.03 eV at most), and 21 vacancies' formation energies by 0.03 eV on average (1.4% of their size, and 0.13 eV at most). Cells of twice the size moved 14 barriers by 0.09 eV on average (3.0% of their size, and 0.39 eV at most), and 12 vacancies' formation energies by 0.07 eV on average (2.3% of their size, and 0.29 eV at most). VASP in our DFT code's place moved 7 barriers by 0.01 eV on average (0.3% of their size, and 0.02 eV at most), and 4 vacancies' formation energies by 0.01 eV on average (0.3% of their size, and 0.02 eV at most). The search can miss a lower path or form. Of 53 routes that a test searched again, twice as hard and with other potentials, 4 ended with a saddle or a resting form over 0.1 eV lower, and 2 with one that much higher, by up to 23% of the barrier. Binding energies are less sure in proportion. The denser mesh moved 7 of them by 0.03 eV on average (9% of their size, and 0.06 eV at most), and the larger cells moved 10 by 0.04 eV (10%, and 0.14 eV at most).", "host": {"name": "HfC", "structure": "rock salt", "space_group": "Fm-3m (225)", "r²SCAN lattice constants, Å": [4.641, 4.641, 4.641], "r²SCAN bulk modulus, GPa": 245, "supercell": "128 sites, at least 13.13 Å from their images", "formation energy, eV per atom": {"r²SCAN": -1.14, "PBEsol": -1.0, "RPBE": -0.97, "optB86b-vdW": -1.05}, "r²SCAN mean Bader charges, e": {"Hf": 2.07, "C": -2.07}, "r²SCAN chemical potentials, in eV from the pure elements'": {"Hf-rich (where C vacancies cost nothing)": {"Hf": -0.84, "C": -1.44}, "C-rich": {"Hf": -2.28, "C": 0.0}}}, "values": {"migration barrier, eV": {"r²SCAN": 3.3, "PBEsol": 3.03, "RPBE": 2.94, "optB86b-vdW": 3.17}, "vacancy's formation energy, eV": {"against pure C": {"r²SCAN": 1.44, "PBEsol": 1.22, "RPBE": 1.12, "optB86b-vdW": 1.42}, "Hf-rich (where C vacancies cost nothing)": {"r²SCAN": 0.0, "PBEsol": 0.0, "RPBE": 0.0, "optB86b-vdW": 0.0}, "C-rich": {"r²SCAN": 1.44, "PBEsol": 1.22, "RPBE": 1.12, "optB86b-vdW": 1.42}}, "activation energy with equilibrium vacancies, eV": {"Hf-rich (where C vacancies cost nothing)": {"r²SCAN": 3.3, "PBEsol": 3.03, "RPBE": 2.94, "optB86b-vdW": 3.17}, "C-rich": {"r²SCAN": 4.46, "PBEsol": 3.92, "RPBE": 3.77, "optB86b-vdW": 4.28}}, "binding energy of the lowest pair, eV": {"r²SCAN": 0.28, "PBEsol": 0.33, "RPBE": 0.29, "optB86b-vdW": 0.3}, "activation energy at a fixed concentration of vacancies, eV": {"r²SCAN": 3.01, "PBEsol": 2.7, "RPBE": 2.65, "optB86b-vdW": 2.87}, "r²SCAN binding energy of a pair 5.68 Å apart, partly with the quicker settings, eV": 0.13, "the path's highest hop that moves the guest": {"in which": "the guest moves 2.92 Å", "its top over the lowest pair, eV": {"r²SCAN": 1.16, "PBEsol": 1.16, "RPBE": 1.1, "optB86b-vdW": 1.25}}, "directions": "That barrier is for travel in all three dimensions.", "agreement": "r²SCAN, PBEsol, RPBE and optB86b-vdW put the migration barrier from 2.94 to 3.30 eV, a spread of 11% of r²SCAN's value."}, "rates": {"about": "Each is log₁₀ of a rate in s⁻¹, as ν exp(−E/kT) with that functional's energy. ν is 17 THz, the frequency in a sine-shaped well of the limiting hop's r²SCAN height, length and mass. That leaves out the entropy and the number of equivalent hops, which can add two or more decades, and an error of 0.1 eV is 0.75 decades at 400 °C.", "one pair's passages over the highest saddle": {"100 °C": {"r²SCAN": -31.3, "PBEsol": -27.6, "RPBE": -26.5, "optB86b-vdW": -29.6}, "400 °C": {"r²SCAN": -11.5, "PBEsol": -9.4, "RPBE": -8.8, "optB86b-vdW": -10.5}, "800 °C": {"r²SCAN": -2.3, "PBEsol": -1.0, "RPBE": -0.6, "optB86b-vdW": -1.7}}}, "the lowest form, in r²SCAN": {"form": "The guest is on a site of C, 0.18 Å from its centre. Empty site: C (3.1 Å from the guest).", "guest's nearest atoms' distances, Å": {"Hf": [2.42, 2.42, 2.49, 2.51, 2.57, 2.57]}, "guest's Bader charge, e": -1.58, "guest's Bader volume, Å³": 20.0, "guest's moment, μB": 0.0, "relaxation volume, Å³": 15.1, "atoms around the guest (x y z from it, Å)": "Hf -0.03 -0.26 2.41; Hf -0.03 2.41 -0.26; Hf 2.48 -0.14 -0.14; Hf -2.50 -0.14 -0.14; Hf -0.02 -2.57 -0.13; Hf -0.02 -0.13 -2.57; C 2.30 -0.13 2.21; C 2.30 2.21 -0.13; C -2.34 -0.12 2.21; C -2.34 2.22 -0.12; C -0.02 -2.46 2.23; C -0.02 2.23 -2.46; C 2.32 -2.46 -0.13; C 2.32 -0.13 -2.46; C -2.35 -2.46 -0.13; C -2.35 -0.12 -2.46; C -0.02 -2.46 -2.46"}, "the highest saddle, in r²SCAN": {"on a hop in which": "an atom of C moves 2.16 Å", "that atom's nearest atoms' distances, Å": {"Rh": [2.07], "Hf": [2.13, 2.15, 2.21, 2.66], "C": [2.17]}, "guest's nearest atoms' distances, Å": {"C": [2.07], "Hf": [2.47, 2.48, 2.52, 2.53, 2.57, 2.58]}, "guest's Bader charge, e": -1.16, "guest's Bader volume, Å³": 18.0, "guest's moment, μB": 0.0, "relaxation volume, Å³": 20.5, "atoms around the guest (x y z from it, Å)": "C -1.38 1.27 0.87; Hf 0.26 2.45 -0.02; Hf 0.10 -0.11 -2.48; Hf 0.11 -0.19 2.51; Hf -2.50 -0.33 -0.02; Hf 2.57 -0.08 0.06; Hf 0.09 -2.58 0.06; C 0.10 2.24 -2.26; C -2.24 -0.10 -2.28; C -2.21 -0.08 2.34; C 2.45 2.25 0.06; C 2.43 -0.09 -2.29; C 0.09 -2.44 -2.29; C -2.26 -2.49 0.04; C 2.42 -0.08 2.37; C 0.10 -2.41 2.38; C 2.44 -2.44 0.05"}, "path": {"about": "Energies here are r²SCAN's with the quicker settings, over form A, which is the lowest with the final ones. These hops can be repeated without end, and each round advances the guest by 1.64 Å along [1 0 -1] on average.", "forms": {"A": {"energy, eV": 0.0, "form": "The guest is on a site of C, 0.18 Å from its centre. Empty site: C (3.1 Å from the guest)."}, "B": {"energy, eV": 2.51, "form": "The guest is on a site of C, 0.05 Å from its centre. Empty or shared sites: C (3.3 Å from the guest), C (3.3 Å from the guest). An atom of C (2.1 Å from the guest) lies off the sites, 1.49 Å from an atom of C."}}, "hops": [{"from": "A", "to": "B", "in which": "an atom of C moves 2.16 Å", "top, eV": 3.23}, {"from": "B", "to": "A", "in which": "an atom of C moves 2.16 Å", "top, eV": 3.23}, {"from": "A", "to": "A", "in which": "the guest moves 2.92 Å", "top, eV": 1.11}]}, "run_times": ["r²SCAN relaxation of the perfect supercell, in our DFT code (128 atoms): 133 s on 16 vCPUs (AMD EPYC).", "r²SCAN single points at the full cutoff, on the fine mesh with a search for lower electronic states, and on the coarse mesh, in our DFT code, 2 runs (127 to 128 atoms): 469 to 510 s each on 32 vCPUs (AMD EPYC).", "single points in PBEsol, RPBE, optB86b-vdW, in our DFT code, 2 runs (127 to 128 atoms): 203 to 237 s each on 8 vCPUs (AMD EPYC).", "relaxations of a reference crystal or molecule in each functional, in our DFT code, 8 runs (1 to 8 atoms): 5 to 24 s each on 8 vCPUs (AMD EPYC).", "a search for forms and paths with the learned potential PET-OMat-S 1.0, which only proposes structures (127 atoms): 1,008 s on 8 vCPUs (AMD EPYC).", "a stretch of the search for the lowest path, which is many r²SCAN relaxations and elastic bands, in our DFT code (127 atoms): 104 s on one H100.", "r²SCAN single points at the full cutoff, on the fine mesh with a search for lower electronic states, and on the coarse mesh, in our DFT code, 4 runs (127 to 128 atoms): 42 to 53 s each on one H100.", "single points in PBEsol, RPBE, optB86b-vdW, in our DFT code, 2 runs (127 to 128 atoms): 14 to 35 s each on one H100.", "a search for single sites' forms with the learned potential PET-OMat-S 1.0, which only proposes structures, 2 runs (127 to 128 atoms): 82 to 535 s each on 4 vCPUs (AMD EPYC).", "r²SCAN relaxations of one site, in our DFT code, 2 runs (127 to 128 atoms): 105 to 388 s each on 8 vCPUs (AMD EPYC, AMD EPYC 9755)."]}